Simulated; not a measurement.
{"formula": "NiPd4Se8", "space_group": "R-3m", "property": "orbital make-up of the electronic states", "method": {"name": "r²SCAN, with Löwdin's projections of the states", "program": "our DFT code", "known_error": "In our tests on 61 crystals, our DFT code and VASP agreed within 0.05 eV on a centre and 1 point on a share nine times in ten, but another choice of orbitals often changes a share by 10 to 60% of itself, and typically moves a centre by 0.1 eV, or by 0.3 for an early metal's d and 0.7 for a metal's p."}, "notes": ["Our DFT code projects the states on free atoms' orbitals, made orthogonal by Löwdin's method, and our own script averages over energy, so counts and shares are approximate.", "A shell's centre is the mean energy of the middle 80% of its filled states, over all its element's atoms, and its marks are the means around their 10% and 90% points. Its count includes its share of the bonds, so a formally empty shell has one too.", "Energies are from the Fermi level, and states are counted down to −12 eV, or −17 for Se 4p. A shell may have gaps between its marks, so its centre is a mean and needn't be a level. Weight in a distant band can pull a mark far out, and the centre too.", "Densities of states are of both spins, and are converged to about 5%, except beside narrow peaks and in dips. Those at the Fermi level are averaged over about 0.1 eV, so beside a steep edge they take in its tail.", "The rest of the states lies in shells that aren't named, such as most elements' outer s, or in no orbital, as between the atoms. Most metals' empty p shells aren't projected on, so their neighbours' counts and shares take in part of that weight.", "These states are calculated without spin–orbit coupling, which would split Se 4p.", "The remaining notes are on the crystal's structure and ground state.", "Without a U, r²SCAN can turn an insulating sulfide or selenide with moments into a metal, as r²SCAN did GaV₄S₈ in our tests, though most such metals had no gap in HSE06 either.", "r²SCAN can give a metal moments that are too large, or that the real one lacks, and can choose the wrong order."], "structure": {"cell": {"a": 7.38, "c": 17.577}, "sites": [["Ni", "3a", 0, 0, 0], ["Pd", "3b", 0, 0, 0.5], ["Pd", "9d", 0.5, 0, 0.5], ["Se", "6c", 0, 0, 0.2429], ["Se", "18h", 0.1569, 0.8431, 0.0871]], "relaxed_in": "r²SCAN", "starting_structure": "a calculated one from the Alexandria database"}, "values": {"filled_shells": {"Ni 3d": {"electrons_per_atom": 8.6, "centre_eV": -2.04, "lower_mark_eV": -4.0, "upper_mark_eV": -0.9}, "Pd 4d": {"electrons_per_atom": 8.7, "centre_eV": -3.77, "lower_mark_eV": -5.5, "upper_mark_eV": -1.7}, "Se 4p": {"electrons_per_atom": 4.4, "centre_eV": -3.3, "lower_mark_eV": -5.7, "upper_mark_eV": -0.8}}, "states_at_the_fermi_level_per_eV_per_atom": 0.22, "mean_states_per_eV_per_atom_in_ranges_from_the_fermi_level": {"−1.5 to 0 eV": 0.69, "−0.3 to 0 eV": 0.36, "0 to 0.3 eV": 0.19, "0 to 1.5 eV": 0.62}, "shares_at_the_fermi_level_percent": {"Se 4p": 60, "Pd 4d": 28, "Ni 3d": 6, "the rest": 7}, "states_at_the_fermi_level_per_eV_per_atom_of_its_element": {"Ni 3d": 0.17, "Pd 4d": 0.2, "Se 4p": 0.22}}, "ground_state": {"method": "r²SCAN", "program": "our DFT code", "energy_above_hull_meV_per_atom": 67, "magnetic_order": "ferrimagnetic"}, "notes_on_the_results": {"notes": ["Within 1.5 eV of the Fermi level the density of states, per eV and atom and averaged over about 0.1 eV, is highest (1.31) at the lower end of that range. Within 1.5 eV of the Fermi level it is lowest (0.16) at +0.10 eV."]}, "run_times": {"this_property": ["Our DFT code, r²SCAN single point with density of states (13 atoms, 6×6×6 k-mesh, 11×11×11 k-mesh for the density of states, spin-polarised): 1.9 min on 16 vCPUs (Intel Xeon)."]}}